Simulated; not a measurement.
{"formula": "La6Zn5Ge", "space_group": "Cmmm", "property": "Bader charges", "method": {"name": "r²SCAN, with Bader's analysis of the density", "program": "our DFT code", "known_error": "In our tests on over 100 crystals, our DFT code's and VASP's mean charges of an element differed by 0.01 e in the median, and by about 0.3 e at most, in perchlorates, where our DFT code's match a calculation with all the electrons."}, "notes": ["Sites are numbered by element in the order of the structure's list, and are given only where an element's atoms differ by 0.05 e or more.", "A Bader charge is not an oxidation state: in a salt it's usually smaller, and in an alloy it also counts how the atoms share the space.", "Our own script averages the atoms' charges, and gives any maximum of the density on a bond between two like atoms of a non-metal or metalloid to those atoms.", "Electrons between the atoms, as in an electride, count as an atom's unless the density has a maximum there."], "values": {"mean_charges_e": {"La": 1.17, "Zn": -1.07, "Ge": -1.71}, "charges_of_unlike_sites_e": {"Zn1": -1.06, "Zn2": -1.11, "Zn3": -1.03}, "mean_basin_volumes_Å3": {"La": 25.3, "Zn": 26.9, "Ge": 31.6}}, "structure": {"cell": {"a": 5.295, "b": 15.983, "c": 7.513}, "sites": [["La", "4k", 0, 0, 0.2599], ["La", "8n", 0, 0.3367, 0.2495], ["Zn", "2b", 0.5, 0, 0], ["Zn", "4i", 0, 0.1681, 0], ["Zn", "4j", 0, 0.1788, 0.5], ["Ge", "2c", 0.5, 0, 0.5]], "relaxed_in": "r²SCAN", "starting_structure": "a calculated one from the Alexandria database"}, "ground_state": {"method": "r²SCAN", "program": "our DFT code", "energy_above_hull_meV_per_atom": 40, "magnetic_order": "none"}, "run_times": {"this_property": ["Our DFT code, r²SCAN single point with Bader charges (12 atoms, 320 k-points): 16 s on 16 vCPUs (AMD EPYC)."]}}